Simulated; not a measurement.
{"title": "H* + H* → H₂(g), at two top atoms that face each other across a trough (In–H and P–H) on InP(110)", "sort": "recombinative desorption", "process": "epitaxy on InP from the vapour, or its doping, pretreatment or contamination", "equation": "H* + H* → H₂(g)", "surface": "InP(110): unreconstructed, and the face of cleavage rather than the usual one of growth. It is clean but for the reacting site. The site is two top atoms that face each other across a trough (In and P), which each bear H. In the equation, * marks a group on the surface.", "series": [{"series": "recombinative desorption, as the site changes (reaction: H* + H* → H₂(g); crystal: InP; face: (110); cover of the other sites: none)", "what_changes": "the site", "here": "at two top atoms that face each other across a trough (In–H and P–H)"}, {"series": "recombinative desorption, as the crystal changes (reaction: H* + H* → H₂(g); face: (110); cover of the other sites: none; site: two top atoms that face each other across a trough)", "what_changes": "the crystal", "here": "InP, at two top atoms that face each other across a trough (In–H and P–H)"}, {"series": "recombinative desorption, as the reaction changes (crystal: InP; face: (110); cover of the other sites: none; site: two top atoms that face each other across a trough)", "what_changes": "the reaction", "here": "H* + H* → H₂(g), at two top atoms that face each other across a trough (In–H and P–H)"}], "method": {"slab": "The slab has 5 atomic layers, and was built at the bulk's r²SCAN+rVV10 lattice constants. Its lowest layer is held, as is the underside's ending of H. The top's reconstruction and cover were chosen, and weren't tested against others. For this record DFT relaxed all but the 24 held atoms of the slab's 74 (In₃₀P₃₀H₁₄), in a periodic cell of 12.49 by 11.77 Å at 90° (1.47 nm²) that is 25 Å high.", "dft": "Plane-wave PAW DFT in our DFT code, with a cutoff of 510 eV (around which the plane waves fade out), a 2×2 mesh of k-points shifted from Γ by 0.5 and 0.5 of a step, Gaussian smearing of 0.02 eV and a dipole correction. Each gas is one molecule in a box, at the same cutoff. Structures were converged on r²SCAN+rVV10's own forces, to 0.03 eV/Å unless a doubt says otherwise, by our optimiser, in which a learned potential only chooses the next point. Each energy is then a single point with a search for lower electronic states, magnetic ones included. The values in HSE06-D3(BJ), rev-vdW-DF2, RPBE and ωB97M-V are such single points on r²SCAN+rVV10's structures, and not those methods' own minima or saddles. RPBE has no dispersion term, so can put a state that dispersion binds, as it does a large adsorbed molecule, far too high.", "search": "Paths were searched with the potential PET-MAD (PET-MAD-S 1.6, learned from r²SCAN without spin), with D3(BJ) added. From 1 choice of reacting atoms it relaxed 95 poses with the bonds half made, tried to climb from 1 of them to saddles, and drove the bonds from 10 other starts, and found 11 paths, repeats included. One of the lowest paths was then tried in DFT. Each saddle has a negative curvature in DFT, and was followed down on both sides. A lower path, or another reaction altogether, may exist.", "zero_point_terms": "They are harmonic, from the vibrations of 10 atoms at and around the reacting bonds, with all the others held. Each is for r²SCAN+rVV10's own states, and needn't suit a method whose value is between others.", "warnings": "The optimiser's points go through the program's interface for dynamics, which can warn of a trajectory's energy whenever the search jumps to an unrelated structure. A real change of electronic state at a given structure shows against its single point, and is then listed as a doubt."}, "known_errors": ["This sort of step missed our check against measurements. Against 6 measured barriers to the desorption of H₂ from Si, Ge and diamond, and of HCl and HBr from Ge, with zero-point terms added and the lowest of our mechanisms for each, r²SCAN+rVV10 was off by 0.33 eV on average (15% of their mean size), and too high in 4. On the same structures the error was 0.34 eV (15%) in HSE06-D3(BJ), 0.43 eV (19%) in rev-vdW-DF2, 0.49 eV (21%) in RPBE. Of 8 differences over 0.3 eV between those cases, r²SCAN+rVV10 had the right sign in 8, and was off by 0.63 eV (39%) on average. Most of the references rest on desorption peaks with an assumed prefactor, and are uncertain by about 15%. The largest misses, on diamond, are each for one mechanism. ", "In 94 random steps of this kind, a second search with two to four times the tries found a path more than 0.1 eV lower, or one with no barrier, in 6, where barriers averaged 1.0 eV. Six slower ones hadn't ended, and neither search can find a mechanism that wasn't among its routes.", "On our structures, mostly of non-metals, VASP's single points repeated 133 of r²SCAN+rVV10's barriers to 0.008 eV on average (1% of their mean size), and 159 reaction energies to 0.012 eV (1%). A finer k-mesh moved such values by under 0.01 eV on average (under 1%), and by 0.17 eV at most.", "Energies are electronic ones, extrapolated to no smearing, with no zero-point, thermal or entropy terms and no spin–orbit coupling. They hold for this slab and coverage, and the slab's size wasn't varied for this case."], "reacting_bonds": {"site_and_mechanism": "the two groups join and leave", "bonds_to_form": ["H73–H74"], "bonds_to_break": ["In8–H73", "P10–H74"]}, "outcome": "One saddle was found on the path.", "values": [{"quantity": "barrier", "definition": "The energy of the saddle less that of the surface before the step.", "eV": {"r²SCAN+rVV10": 0.72, "HSE06-D3(BJ)": 0.82, "rev-vdW-DF2": 0.63, "RPBE": 0.66, "ωB97M-V": 1.11}, "agreement": "The slab's 4 methods with dispersion span 0.48 eV, or 67% of r²SCAN+rVV10's value.", "zero_point_term_to_add_eV": {"r²SCAN+rVV10": -0.1}}, {"quantity": "reverse barrier", "definition": "The energy of the saddle less that of the path's end.", "eV": {"r²SCAN+rVV10": 0.87, "HSE06-D3(BJ)": 0.95, "rev-vdW-DF2": 0.84, "RPBE": 0.92, "ωB97M-V": 1.24}, "agreement": "The slab's 4 methods with dispersion span 0.40 eV, or 46% of r²SCAN+rVV10's value.", "zero_point_term_to_add_eV": {"r²SCAN+rVV10": -0.05}}, {"quantity": "reaction energy", "definition": "The energy of the products apart less that of the surface before the step. It's negative where the step releases energy. The surface after is the lowest of 2 relaxed forms.", "eV": {"r²SCAN+rVV10": -0.06, "HSE06-D3(BJ)": -0.02, "rev-vdW-DF2": -0.14, "RPBE": -0.31, "ωB97M-V": -0.01}, "agreement": "The slab's 4 methods with dispersion agree on the sign, and span 0.13 eV. RPBE, without dispersion, has the same sign as r²SCAN+rVV10.", "zero_point_term_to_add_eV": {"r²SCAN+rVV10": -0.11}}, {"quantity": "reaction energy before anything leaves", "definition": "The energy of the path's end less that of the surface before the step.", "eV": {"r²SCAN+rVV10": -0.16, "HSE06-D3(BJ)": -0.14, "rev-vdW-DF2": -0.21, "RPBE": -0.26, "ωB97M-V": -0.13}, "agreement": "The slab's 4 methods with dispersion agree on the sign, and span 0.08 eV, or 50% of r²SCAN+rVV10's value. RPBE, without dispersion, has the same sign as r²SCAN+rVV10.", "zero_point_term_to_add_eV": {"r²SCAN+rVV10": -0.05}}, {"quantity": "desorption energy of what leaves", "definition": "The energy of the products apart less that of the path's end. It includes the surface's relaxation afterwards, and no barrier to it was searched for.", "eV": {"r²SCAN+rVV10": 0.1, "HSE06-D3(BJ)": 0.12, "rev-vdW-DF2": 0.07, "RPBE": -0.04, "ωB97M-V": 0.12}, "agreement": "The slab's 4 methods with dispersion agree on the sign, and span 0.05 eV. RPBE, without dispersion, has the opposite sign to r²SCAN+rVV10.", "zero_point_term_to_add_eV": {"r²SCAN+rVV10": -0.06}}], "rate_constants": {"about": "log₁₀ of rates in s⁻¹ over one saddle at one site, by harmonic transition-state theory. Each takes its method's energies, and r²SCAN+rVV10's quantum vibrations of the atoms that the zero-point terms cover, with those under 50 cm⁻¹ raised to that. The spread is that of the methods with dispersion. It isn't the whole error, since tunnelling, other paths, anharmonic motion and the other atoms' entropy are left out. None is given where a barrier is too low for the theory, or from a molecule that the method binds by under 3kT. They haven't been checked against measurements, and aren't rates of growth or etching.", "tables": [{"of": "From the surface before the step over the saddle.", "rates": [{"celsius": 400, "log10_per_second": {"r²SCAN+rVV10": 8.0, "HSE06-D3(BJ)": 7.3, "rev-vdW-DF2": 8.6, "RPBE": 8.4, "ωB97M-V": 5.1}, "spread_in_decades": 3.5}, {"celsius": 550, "log10_per_second": {"r²SCAN+rVV10": 8.9, "HSE06-D3(BJ)": 8.3, "rev-vdW-DF2": 9.4, "RPBE": 9.2, "ωB97M-V": 6.5}, "spread_in_decades": 2.9}, {"celsius": 700, "log10_per_second": {"r²SCAN+rVV10": 9.5, "HSE06-D3(BJ)": 9.0, "rev-vdW-DF2": 9.9, "RPBE": 9.8, "ωB97M-V": 7.5}, "spread_in_decades": 2.4}]}]}, "states": {"about": "All of these are r²SCAN+rVV10's, unless a key names another method. An atom's number is its place in the cell, and a bonded neighbour is any atom within about 1.3 times the sum of the covalent radii, which at a saddle can be a mere contact. Energies count from the surface before the step, with any arriving gas far away. An imaginary wavenumber is from DFT's curvature along a direction that the optimiser's model gave, so its size is a lower limit. Stiff vibrations are the harmonic ones above 1300 cm⁻¹, of the atoms around the reacting bonds alone. A slab's gap and edges are those of the whole thin slab at its k-points, surface states and underside included, so they aren't the material's own. Those points omit Γ, so they can overstate even the slab's gap, and serve only to compare states. Where a molecule has no bound empty level, its LUMO is a state of its box. The dipole is the whole cell's, and is positive where its positive end is on top.", "in_order": [{"state": "the surface before the step", "is": "a minimum", "energy_eV": 0.0, "lengths_Å": {"H73–H74": 3.33, "In8–H73": 1.74, "P10–H74": 1.42}, "stiff_vibrations_per_cm": [1724, 2403], "bonded_neighbours_Å": {"In8": "H73 1.74, P5 2.58, P4 2.58, P20 2.61", "P10": "H74 1.42, In1 2.57, In2 2.57, In22 2.62", "H73": "In8 1.74", "H74": "P10 1.42"}, "bader_charges_e": {"In8": 0.97, "P10": -0.17, "H73": -0.37, "H74": -0.47}, "gap_eV": {"r²SCAN+rVV10": 1.89, "HSE06-D3(BJ)": 2.32}, "band_edges_from_the_vacuum_eV": {"r²SCAN+rVV10": {"highest_filled": -5.55, "lowest_empty": -3.66}, "HSE06-D3(BJ)": {"highest_filled": -5.77, "lowest_empty": -3.45}}, "dipole_e_Å": -0.03}, {"state": "the path's start", "is": "a minimum", "energy_eV": 0.0, "lengths_Å": {"H73–H74": 3.32, "In8–H73": 1.74, "P10–H74": 1.42}}, {"state": "the saddle", "is": "a saddle", "energy_eV": 0.72, "lengths_Å": {"H73–H74": 1.19, "In8–H73": 1.96, "P10–H74": 1.64}, "angles_deg": {"In8–H73–H74": 144, "P10–H74–H73": 163}, "imaginary_wavenumber_per_cm": 1117, "stiff_vibrations_per_cm": [1337], "bonded_neighbours_Å": {"In8": "H73 1.96, P20 2.55, P4 2.56, P5 2.62", "P10": "H74 1.64, In2 2.53, In1 2.59, In22 2.59", "H73": "In8 1.96", "H74": "P10 1.64"}, "bader_charges_e": {"In8": 0.95, "P10": -0.71, "H73": -0.33, "H74": 0.06}, "gap_eV": {"r²SCAN+rVV10": 1.84, "HSE06-D3(BJ)": 2.26}, "dipole_e_Å": 0.02}, {"state": "the path's end", "is": "a minimum", "energy_eV": -0.16, "lengths_Å": {"H73–H74": 0.75, "In8–H73": 2.8, "P10–H74": 3.46}, "stiff_vibrations_per_cm": [4316], "bonded_neighbours_Å": {"In8": "P4 2.51, P5 2.51, P20 2.52", "P10": "In2 2.51, In1 2.51, In22 2.57", "H73": "H74 0.75", "H74": "H73 0.75"}, "bader_charges_e": {"In8": 0.9, "P10": -0.83, "H73": -0.02, "H74": 0.01}, "gap_eV": {"r²SCAN+rVV10": 1.98, "HSE06-D3(BJ)": 2.39}, "dipole_e_Å": 0.03}, {"state": "the surface after the step", "is": "a minimum", "bonded_neighbours_Å": {"In8": "P5 2.51, P4 2.51, P20 2.52", "P10": "In1 2.51, In2 2.51, In22 2.57"}, "bader_charges_e": {"In8": 0.87, "P10": -0.82}, "gap_eV": {"r²SCAN+rVV10": 1.96, "HSE06-D3(BJ)": 2.37}, "band_edges_from_the_vacuum_eV": {"r²SCAN+rVV10": {"highest_filled": -5.62, "lowest_empty": -3.66}, "HSE06-D3(BJ)": {"highest_filled": -5.82, "lowest_empty": -3.45}}, "dipole_e_Å": -0.02}, {"state": "the leaving gas", "is": "a molecule of H₂", "lengths_Å": {"H73–H74": 0.74}, "stiff_vibrations_per_cm": [4426], "bonded_neighbours_Å": {"H73": "H74 0.74", "H74": "H73 0.74"}, "bader_charges_e": {"H73": 0.0, "H74": 0.0}, "homo_lumo_gap_eV": {"r²SCAN+rVV10": 10.91, "HSE06-D3(BJ)": 11.48}}]}, "structures": {"about": "Positions in Å of the reacting groups and the atoms that hold them, with the vacuum along +z. The slab is periodic in its plane, so two bonded atoms may be printed a cell apart. The minima and saddles are r²SCAN+rVV10's.", "the path's start": "In1 -0.22 11.41 15.27; In2 4.41 11.41 15.29; P4 2.11 4.13 16.01; P5 6.20 4.14 15.99; In8 4.15 5.71 15.89; P10 2.09 10.34 15.57; P20 4.17 7.18 13.73; In22 2.13 8.64 13.58; H73 4.11 6.87 17.18; H74 2.10 9.46 16.68", "the saddle": "In1 -0.03 11.17 15.35; In2 4.35 11.26 15.29; P4 2.05 4.21 16.00; P5 6.05 4.38 16.04; In8 3.95 5.89 15.67; P10 2.23 9.97 15.77; P20 4.19 7.26 13.53; In22 2.13 8.70 13.51; H73 3.33 7.52 16.56; H74 2.75 8.55 16.39", "the path's end": "In1 0.00 11.27 15.32; In2 4.17 11.28 15.32; P4 2.08 4.15 15.97; P5 6.24 4.15 15.97; In8 4.16 5.40 15.34; P10 2.09 10.03 15.97; P20 4.16 7.28 13.66; In22 2.08 8.75 13.74; H73 4.29 6.90 17.70; H74 3.92 7.44 17.35"}, "run_times": ["relaxations with the learned potential PET-MAD and D3(BJ) (74 atoms): 23 s on 8 vCPUs (Intel Xeon).", "search for the step's paths with the learned potential PET-MAD and D3(BJ) (74 atoms): 400 s on 16 vCPUs (AMD EPYC).", "r²SCAN+rVV10 relaxation in our DFT code, with the learned potential PET-MAD choosing the steps, 3 runs (72 to 74 atoms): 49 to 146 s each on 16 vCPUs (AMD EPYC, Intel Xeon).", "r²SCAN+rVV10 single point in our DFT code, with a search for lower electronic states, 7 runs (72 to 74 atoms): 83 to 318 s each on 16 vCPUs (AMD EPYC, AMD EPYC 9755, Intel Xeon).", "r²SCAN+rVV10 search for saddles and their ends in our DFT code, with the learned potential PET-MAD choosing the steps (74 atoms): 368 s on 16 vCPUs (AMD EPYC).", "r²SCAN+rVV10 relaxation of a molecule in our DFT code, with the learned potential PET-MAD choosing the steps (2 atoms): 17 s on 8 vCPUs (AMD EPYC).", "r²SCAN+rVV10 single point of a molecule in our DFT code, with a search for lower electronic states (2 atoms): 29 s on 8 vCPUs (AMD EPYC 9755).", "rev-vdW-DF2 single point of a molecule in our DFT code, with a search for lower electronic states (2 atoms): 13 s on 8 vCPUs (AMD EPYC).", "RPBE single point of a molecule in our DFT code, with a search for lower electronic states (2 atoms): 8 s on 8 vCPUs (AMD EPYC 9755).", "HSE06-D3(BJ) single point of a molecule in our DFT code, with a search for lower electronic states (2 atoms): 12 s on 8 vCPUs (AMD EPYC).", "ωB97M-V single point of a molecule in our DFT code, with a search for lower electronic states (2 atoms): 58 s on 8 vCPUs (AMD EPYC 9755).", "rev-vdW-DF2 single point in our DFT code, with a search for lower electronic states (74 atoms): 73 s on 16 vCPUs (AMD EPYC).", "RPBE single point in our DFT code, with a search for lower electronic states (74 atoms): 126 s on 16 vCPUs (Intel Xeon).", "HSE06-D3(BJ) single point in our DFT code, with a search for lower electronic states (74 atoms): 22 s on one H100.", "ωB97M-V single point in our DFT code, with a search for lower electronic states (74 atoms): 65 s on one H100.", "rev-vdW-DF2 single points on 3 structures in our DFT code, with a search for lower electronic states (74 atoms): 350 s on 16 vCPUs (AMD EPYC).", "RPBE single points on 3 structures in our DFT code, with a search for lower electronic states (74 atoms): 294 s on 16 vCPUs (Intel Xeon).", "HSE06-D3(BJ) single points on 3 structures in our DFT code, with a search for lower electronic states (74 atoms): 55 s on one H100.", "ωB97M-V single points on 3 structures in our DFT code, with a search for lower electronic states (74 atoms): 165 s on one H100.", "r²SCAN+rVV10 force constants by finite differences in our DFT code, 4 runs (72 to 74 atoms): 471 to 1,740 s each on 16 vCPUs (AMD EPYC, Intel Xeon).", "r²SCAN+rVV10 force constants by finite differences in our DFT code (2 atoms): 30 s on 8 vCPUs (AMD EPYC)."]}